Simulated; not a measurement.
{"formula": "SeS", "space_group": "C2", "property": "electronic permittivity and Born charges", "method": {"name": "HSE06 perturbation theory, with the ions held, on the structure from r²SCAN+rVV10", "program": "our DFT code", "known_error": "In our tests of HSE06 on 19 crystals without moments, the electronic permittivity was typically 2% from the measured one, and at worst 35% too low."}, "notes": ["Those differ slightly, which adds to the error of any difference between the runs, and can by itself fail a check.", "The indices and the reflectance, at normal incidence, hold well below the gap and above the vibrations, and the polarisability is by Clausius and Mossotti's relation. A single permittivity is a mean over directions, and the single index and the reflectance follow from the mean electronic permittivity. The principal indices are listed lowest first, and the birefringence is their spread.", "Tensors have x along a and y in the plane of a and b, and a Born tensor is that of the atom at its site's listed position, with a row for each direction of the field.", "The structure's stability wasn't tested in HSE06.", "The remaining notes are on the crystal's structure and ground state.", "The gap in r²SCAN+rVV10 is typically 20 to 30% too narrow, by our tests."], "caution": "Some of these results are doubtful; see the notes after them.", "structure": {"cell": {"a": 8.059, "b": 5.379, "c": 5.013, "beta": 89.93}, "sites": [["Se", "4c", 0.1086, 0, 0.1683], ["S", "4c", 0.0966, 0.3586, 0.3541]], "relaxed_in": "r²SCAN+rVV10", "starting_structure": "a calculated one from the Alexandria database"}, "values": {"electronic_permittivity": 5.77, "refractive_index": 2.4, "principal_refractive_indices": [2.155, 2.205, 2.795], "birefringence": 0.64, "reflectance_below_the_gap": 0.17, "electronic_polarisability_Å3_per_formula_unit": 7.96, "electronic_permittivity_tensor": [[4.7, 0, 0.41], [0, 4.86, 0], [0.41, 0, 7.76]], "born_charges_e": [{"site": "Se", "mean": 0.21, "tensor": [[0.13, 0.15, 0.43], [-0.22, 0.22, 0.02], [0.05, 0.41, 0.28]]}, {"site": "S", "mean": -0.21, "tensor": [[-0.13, -0.33, -0.43], [-0.07, -0.22, 0.1], [-0.05, -0.24, -0.28]]}]}, "ground_state": {"method": "r²SCAN+rVV10", "program": "our DFT code", "energy_above_hull_meV_per_atom": 56, "magnetic_order": "none"}, "repeats": [{"of": "the electrons' response", "report": ["Electronic permittivity: no result. By our estimate, VASP's finite fields in HSE06 would take longer for this cell and gap than we allow."]}], "notes_on_the_results": {"notes": ["The field's k-mesh was a little too coarse. So HSE06's response is corrected by two thirds of the change that r²SCAN shows from that mesh to a converged one, since HSE06's electronic permittivity changed by about that share in our tests. Uncorrected, the mean electronic permittivity is 5.72.", "The remaining notes are on the crystal's structure and ground state.", "The crystal's relaxation moved far from the starting structure.", "Another structure of this formula, one built by analogy with a form of TeSe, in space group P1, lies 13 meV per atom below the crystal."]}, "run_times": {"this_property": ["Our DFT code, HSE06 single point (4 atoms, 48 k-points): 10 s on 16 vCPUs (AMD EPYC).", "Our DFT code, HSE06 DFPT permittivity and Born charges with their ground state (4 atoms, 48 k-points): 3.1 min on 16 vCPUs (AMD EPYC).", "Our DFT code, HSE06 DFPT permittivity and Born charges with their ground state (4 atoms, 180 k-points): 5.9 min on 32 vCPUs (AMD EPYC).", "Our DFT code, r²SCAN DFPT permittivity and Born charges with their ground state (4 atoms, 48 k-points): 30 s on 4 vCPUs (AMD EPYC).", "Our DFT code, r²SCAN DFPT permittivity and Born charges with their ground state (4 atoms, 180 k-points): 35 s on 16 vCPUs (AMD EPYC).", "Our DFT code, r²SCAN DFPT permittivity and Born charges with their ground state (4 atoms, 144 k-points, further k-points of its own for the field's response): 14 s on 16 vCPUs (AMD EPYC).", "Together these used 4.3 vCPU-hours."]}}